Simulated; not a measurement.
{"material": "amorphous Zn₄₂Ga₂₉Ge₂₉ oxide", "nominal_atomic_percent": {"Ga": 11.91, "Ge": 11.91, "O": 58.93, "Zn": 17.25}, "how_its_cells_were_made": "The learned potential PET-MAD-S 1.6 cooled 6 melts of about 101 atoms (starting temperature 3200 to 3900 K) at 71 to 86 K/ps, with its pressure corrected to DFT's, to 45% of their starting temperature, and then to 300 K in a few ps. VASP, in r²SCAN+rVV10 without spin, then relaxed each glass's atoms and volume at 0 K. Springs kept the hot anions from pairing. So fast a quench leaves more disorder than a real glass has, and the composition may really crystallise or unmix.", "cell": "Number 6 of 6. One cell's values scatter about the glass's.", "atoms_in_the_cell": {"Ga": 12, "Ge": 12, "O": 59, "Zn": 17}, "structure": {"method": "A learned potential's quench, last relaxed in r²SCAN+rVV10 by our DFT code.", "cubic_cell_side_angstrom": 10.631, "positions_angstrom": {"Ga": [[8.41, 0.05, 4.37], [2.03, 5.76, 1.54], [6.38, 6.67, 0.68], [5.23, 0.46, 7.61], [2.75, 0.02, 9.94], [6.87, 9.44, 1.45], [4.74, 4.34, 2.76], [0.34, 8.53, 4.48], [10.5, 5.52, 4.22], [3.7, 8.78, 1.95], [8.6, 3.25, 9.33], [0.62, 5.4, 9.53]], "Ge": [[5.77, 9.84, 4.7], [3.94, 1.74, 5.22], [9.61, 0.88, 1.7], [6.51, 5.76, 4.94], [7.38, 0.79, 10.01], [0.72, 1.05, 5.69], [6.68, 3.47, 6.87], [4.77, 5.24, 8.77], [8.67, 7.55, 3.15], [8.96, 7.74, 9.29], [1.6, 6.82, 6.84], [9.75, 4.0, 1.36]], "O": [[1.13, 1.89, 7.17], [2.59, 1.83, 9.96], [7.0, 4.04, 5.22], [8.01, 6.29, 4.14], [4.91, 5.52, 4.21], [4.4, 6.99, 8.56], [1.63, 5.33, 3.63], [1.88, 8.97, 3.66], [0.75, 1.93, 4.06], [3.56, 0.03, 2.07], [3.7, 3.16, 4.3], [1.43, 5.29, 7.63], [3.19, 7.02, 2.21], [9.96, 7.93, 0.06], [2.59, 0.6, 5.06], [2.58, 9.05, 0.3], [6.74, 10.39, 8.66], [5.31, 4.52, 7.26], [10.15, 2.32, 0.88], [6.18, 5.34, 1.96], [2.1, 6.17, 10.33], [7.28, 10.02, 5.65], [6.9, 2.48, 9.94], [8.43, 4.35, 0.28], [7.71, 7.8, 1.75], [9.74, 6.24, 8.68], [8.91, 1.33, 8.99], [4.63, 8.73, 3.9], [4.05, 1.83, 6.97], [6.05, 0.2, 0.52], [0.92, 10.51, 9.41], [9.26, 9.08, 3.92], [8.06, 4.06, 7.77], [5.91, 5.29, 10.06], [3.05, 7.26, 5.88], [0.61, 9.88, 5.92], [10.13, 4.29, 5.51], [10.48, 3.66, 9.06], [8.71, 1.4, 3.11], [4.17, 10.13, 8.88], [0.42, 4.99, 0.84], [5.33, 8.3, 0.88], [3.05, 4.2, 1.85], [10.33, 7.01, 3.08], [0.31, 7.03, 5.63], [9.13, 9.02, 8.07], [8.48, 10.57, 0.66], [6.84, 10.08, 3.17], [5.19, 2.83, 1.71], [7.23, 7.68, 9.8], [6.62, 1.73, 7.0], [9.56, 4.2, 3.04], [3.56, 4.07, 9.23], [6.41, 6.99, 6.12], [9.43, 1.11, 5.69], [0.35, 10.49, 1.88], [4.82, 9.68, 6.33], [1.65, 8.1, 8.02], [5.27, 0.95, 4.39]], "Zn": [[3.58, 3.09, 0.35], [0.34, 9.49, 7.85], [4.82, 7.67, 6.78], [3.24, 6.58, 4.07], [5.2, 1.01, 2.25], [2.82, 7.71, 9.53], [0.56, 9.24, 0.36], [6.54, 3.83, 0.69], [9.38, 2.84, 4.49], [5.61, 8.92, 9.56], [0.34, 1.72, 9.12], [1.9, 0.26, 3.03], [2.69, 2.76, 8.09], [1.91, 3.45, 3.63], [9.9, 4.78, 7.28], [3.06, 9.27, 5.2], [8.27, 0.15, 7.31]]}}, "density": {"method": "The volume that VASP's r²SCAN+rVV10 gave after the learned potential's quench.", "known_error": "It was 4% from the measured density (root mean square) in 45 oxide glasses and dense films.", "g_per_cm3": 5.2}, "thermal_conductivity": {"method": "Calculated by the harmonic theory of Allen and Feldman, in r²SCAN+rVV10 without spin, by our plane-wave PAW DFT code. That relaxed the cell's atoms again at its volume, to 0.003 eV/Å, and found its force constants by perturbation theory, at 500 eV and Γ. They were interpolated to 4×4×4 wavevectors, with the long-ranged forces of the Born charges. A mode's diffusivity sums its couplings to the others by the heat flux, and we gave that sum's delta function a Gaussian's standard deviation of 1 meV, which is four spacings of the lower half of the modes. The modes have Bose–Einstein statistics, and the structure is frozen at every temperature. Anharmonicity, the long free paths of sound waves, any electrons' heat and a film's interfaces are left out.", "known_error": "It usually reads low, and it failed its check on films. For about 55 bulk oxide glasses at room temperature, it gave a median 0.8 of the measured value, and 0.65 to 1.1 for eight in ten. About a quarter of those were measured as diffusivities, which we multiplied by our own heat capacities. For 19 oxide and nitride films the median was 0.8 too, but that range was 0.5 to 1.6, and it predicted the changes between one laboratory's films no better than assuming none. In–Zn and In–Ga–Zn oxides read 0.45 to 0.75, and no oxide of Hf or Zr could be checked. Other temperatures are nearly unchecked, and the cold values can be much lower still, as Si₃N₄'s was at 100 K.", "at_300_k_w_per_m_k": 0.804, "along_x_y_and_z_at_300_k_w_per_m_k": [0.76, 0.856, 0.795], "by_temperature_w_per_m_k": {"100 K": 0.455, "150 K": 0.6, "200 K": 0.695, "250 K": 0.759, "300 K": 0.804, "400 K": 0.859, "500 K": 0.889, "600 K": 0.908}}, "dielectric_response": {"method": "Perturbation theory in r²SCAN+rVV10 by our DFT code, on a shifted 2×2×2 mesh, with the ions' part from the harmonic modes at Γ. One soft mode can dominate that part in a cell.", "known_error": "These weren't themselves checked against measurements. In 356 oxide cells both constants were a median 2% above those of a method in VASP, whose static constant erred by about 25% against measured oxides. That one was 1.6 to 1.8 times too high for five of nine films with much La or Zr, and only 0.4 to 0.6 of the four highest measured constants, those of Nb₂O₅, SrTa₂O₆, LaLuO₃ and a bismuth borate.", "electronic_dielectric_constant": 3.64, "static_dielectric_constant": 12.1, "mean_born_charges_e": {"Ga": 3.03, "Ge": 3.37, "O": -1.93, "Zn": 2.17}}, "run_times": ["r²SCAN+rVV10 relaxation, perturbation theory with a field and Allen–Feldman sums in our DFT code (100 atoms): 666 s on 16 vCPUs (AMD EPYC)."]}